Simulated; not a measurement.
{"series": "On HfF₄(100), one Hf atom takes one dmae after another", "what_changes": "their number", "about": "These values are gathered from the members' own records, and the series may have further members that aren't given here. A pair of members is compared in the methods that have both. The methods disagree on it if two put it in opposite orders, each by more than any stated margin, and it's otherwise too close to tell if one is within that margin. Signs are counted likewise. A percentage is null where the mean size is within the margin. Agreement between methods doesn't show that they're right.", "quantities": [{"quantity": "the energy to take up the last ligand from its acid, in eV", "methods_and_checks": ["A model of a step in thermal atomic layer etching. Materials and reagents are varied systematically, so this pair needn't be a known or workable etch. Each value is the energy of its equation's right side less the left, so a large positive one is a very unfavourable step. What isn't in square brackets is a gas. Each gas is the one written molecule, though some would condense or form dimers, as those of Al and Ga do strongly. Plane-wave PAW DFT, with no zero-point terms. Learned potentials proposed the structures, r²SCAN+rVV10 converged them, and any other method is a single point on those. RPBE has no dispersion term, so can put a state that dispersion binds, as it does a large adsorbed molecule, far too high. This sort missed our check against the temperatures at which chlorosilanes and TiCl₄ begin to etch fluoride powders, which tests only an order. Over 17 cases, the energy of an atom's whole removal from one flat face in r²SCAN+rVV10 put 28 of 38 like pairs (74%) in the measured order, where the mark was 75% and chance gives 50%. Those cases rest on seven slabs, and no other ligand or sort of surface was tested. With two or more ligands on the atom, one search alone can miss a far lower form. "], "members": [{"member": "1", "note": "[surface] + Hdmae → [Hf with 1 dmae] + HF. dmae is 2-dimethylaminoethoxide.", "r²SCAN+rVV10": -1.2, "HSE06-D3(BJ)": -1.14, "rev-vdW-DF2": -1.01, "RPBE": 0.01, "ωB97M-V": -1.28}, {"member": "2", "note": "[Hf with 1 dmae] + Hdmae → [Hf with 2 dmae] + HF. dmae is 2-dimethylaminoethoxide.", "r²SCAN+rVV10": -0.32, "HSE06-D3(BJ)": -0.2, "rev-vdW-DF2": -0.09, "ωB97M-V": -0.42}, {"member": "3", "note": "[Hf with 2 dmae] + Hdmae → [Hf with 3 dmae] + HF. dmae is 2-dimethylaminoethoxide. By a learned potential, the surface with 3 dmae on its Hf atom and 3 F fewer is metastable by about 0.6 eV.", "r²SCAN+rVV10": 0.52, "HSE06-D3(BJ)": 0.52, "rev-vdW-DF2": 0.59, "RPBE": 1.56, "ωB97M-V": 0.43}]}, {"quantity": "the energy for the atom to leave with its ligands, in eV", "methods_and_checks": ["A model of a step in thermal atomic layer etching. Materials and reagents are varied systematically, so this pair needn't be a known or workable etch. Each value is the energy of its equation's right side less the left, so a large positive one is a very unfavourable step. What isn't in square brackets is a gas. Each gas is the one written molecule, though some would condense or form dimers, as those of Al and Ga do strongly. Plane-wave PAW DFT, with no zero-point terms. Learned potentials proposed the structures, r²SCAN+rVV10 converged them, and any other method is a single point on those. RPBE has no dispersion term, so can put a state that dispersion binds, as it does a large adsorbed molecule, far too high. This sort missed our check against the temperatures at which chlorosilanes and TiCl₄ begin to etch fluoride powders, which tests only an order. Over 17 cases, the energy of an atom's whole removal from one flat face in r²SCAN+rVV10 put 28 of 38 like pairs (74%) in the measured order, where the mark was 75% and chance gives 50%. Those cases rest on seven slabs, and no other ligand or sort of surface was tested. With two or more ligands on the atom, one search alone can miss a far lower form. "], "members": [{"member": "1", "note": "[Hf with 1 dmae] → [vacancy] + HfF₃(dmae).", "r²SCAN+rVV10": 4.49, "HSE06-D3(BJ)": 4.07, "rev-vdW-DF2": 3.45, "RPBE": 0.94, "ωB97M-V": 4.58}, {"member": "2", "note": "[Hf with 2 dmae] → [vacancy] + HfF₂(dmae)₂.", "r²SCAN+rVV10": 4.77, "HSE06-D3(BJ)": 4.29, "rev-vdW-DF2": 3.58, "ωB97M-V": 4.9}, {"member": "3", "note": "[Hf with 3 dmae] → [vacancy] + HfF(dmae)₃. By a learned potential, the surface with 3 dmae on its Hf atom and 3 F fewer is metastable by about 0.6 eV.", "r²SCAN+rVV10": 4.49, "HSE06-D3(BJ)": 4.06, "rev-vdW-DF2": 3.27, "RPBE": -0.46, "ωB97M-V": 4.64}]}, {"quantity": "the energy of the whole removal from this site, in eV", "methods_and_checks": ["A model of a step in thermal atomic layer etching. Materials and reagents are varied systematically, so this pair needn't be a known or workable etch. Each value is the energy of its equation's right side less the left, so a large positive one is a very unfavourable step. What isn't in square brackets is a gas. Each gas is the one written molecule, though some would condense or form dimers, as those of Al and Ga do strongly. Plane-wave PAW DFT, with no zero-point terms. Learned potentials proposed the structures, r²SCAN+rVV10 converged them, and any other method is a single point on those. RPBE has no dispersion term, so can put a state that dispersion binds, as it does a large adsorbed molecule, far too high. This sort missed our check against the temperatures at which chlorosilanes and TiCl₄ begin to etch fluoride powders, which tests only an order. Over 17 cases, the energy of an atom's whole removal from one flat face in r²SCAN+rVV10 put 28 of 38 like pairs (74%) in the measured order, where the mark was 75% and chance gives 50%. Those cases rest on seven slabs, and no other ligand or sort of surface was tested. With two or more ligands on the atom, one search alone can miss a far lower form. "], "members": [{"member": "1", "note": "[surface] + Hdmae → [vacancy] + HfF₃(dmae) + HF.", "r²SCAN+rVV10": 3.29, "HSE06-D3(BJ)": 2.93, "rev-vdW-DF2": 2.44, "RPBE": 0.94, "ωB97M-V": 3.3}, {"member": "2", "note": "[surface] + 2 Hdmae → [vacancy] + HfF₂(dmae)₂ + 2 HF.", "r²SCAN+rVV10": 3.25, "HSE06-D3(BJ)": 2.95, "rev-vdW-DF2": 2.48, "RPBE": 1.49, "ωB97M-V": 3.21}, {"member": "3", "note": "[surface] + 3 Hdmae → [vacancy] + HfF(dmae)₃ + 3 HF.", "r²SCAN+rVV10": 3.48, "HSE06-D3(BJ)": 3.24, "rev-vdW-DF2": 2.77, "RPBE": 2.42, "ωB97M-V": 3.38}], "agreement": {"margin": 0.03, "all methods but RPBE": {"on_each_member's_sign": {"agree": 3, "disagree": 0}, "on_each_pair's_order": {"agree": 2, "disagree": 1}}, "all methods": {"on_each_member's_sign": {"agree": 3, "disagree": 0}, "on_each_pair's_order": {"agree": 2, "disagree": 1}}, "HSE06-D3(BJ) against r²SCAN+rVV10": {"on_each_member's_sign": {"agree": 3, "disagree": 0}, "on_each_pair's_order": {"agree": 2, "disagree": 0, "too_close_to_tell": 1}, "mean_difference": -0.3, "mean_absolute_difference_as_percent_of_the_mean_size": 9.0, "mean_absolute_difference_in_changes_between_members_as_percent_of_their_mean_size": 52.2}, "rev-vdW-DF2 against r²SCAN+rVV10": {"on_each_member's_sign": {"agree": 3, "disagree": 0}, "on_each_pair's_order": {"agree": 2, "disagree": 1}, "mean_difference": -0.777, "mean_absolute_difference_as_percent_of_the_mean_size": 23.3, "mean_absolute_difference_in_changes_between_members_as_percent_of_their_mean_size": 60.9}, "ωB97M-V against r²SCAN+rVV10": {"on_each_member's_sign": {"agree": 3, "disagree": 0}, "on_each_pair's_order": {"agree": 3, "disagree": 0}, "mean_difference": -0.0433, "mean_absolute_difference_as_percent_of_the_mean_size": 1.5, "mean_absolute_difference_in_changes_between_members_as_percent_of_their_mean_size": 47.8}, "RPBE against r²SCAN+rVV10": {"on_each_member's_sign": {"agree": 3, "disagree": 0}, "on_each_pair's_order": {"agree": 2, "disagree": 1}, "mean_difference": -1.72, "mean_absolute_difference_as_percent_of_the_mean_size": 51.6, "mean_absolute_difference_in_changes_between_members_as_percent_of_their_mean_size": 560.9}}}, {"quantity": "the energy of the whole removal from the bulk crystal, in eV", "methods_and_checks": ["A model of a step in thermal atomic layer etching. Materials and reagents are varied systematically, so this pair needn't be a known or workable etch. Each value is the energy of its equation's right side less the left, so a large positive one is a very unfavourable step. What isn't in square brackets is a gas. Each gas is the one written molecule, though some would condense or form dimers, as those of Al and Ga do strongly. Plane-wave PAW DFT, with no zero-point terms. Learned potentials proposed the structures, r²SCAN+rVV10 converged them, and any other method is a single point on those. RPBE has no dispersion term, so can put a state that dispersion binds, as it does a large adsorbed molecule, far too high. This sort missed our check against the temperatures at which chlorosilanes and TiCl₄ begin to etch fluoride powders, which tests only an order. Over 17 cases, the energy of an atom's whole removal from one flat face in r²SCAN+rVV10 put 28 of 38 like pairs (74%) in the measured order, where the mark was 75% and chance gives 50%. Those cases rest on seven slabs, and no other ligand or sort of surface was tested. With two or more ligands on the atom, one search alone can miss a far lower form. "], "members": [{"member": "1", "note": "[Hf's share of the crystal] + Hdmae → HfF₃(dmae) + HF.", "r²SCAN+rVV10": 2.37, "HSE06-D3(BJ)": 2.09, "rev-vdW-DF2": 1.73, "RPBE": 0.62, "ωB97M-V": 2.39}, {"member": "2", "note": "[Hf's share of the crystal] + 2 Hdmae → HfF₂(dmae)₂ + 2 HF.", "r²SCAN+rVV10": 2.33, "HSE06-D3(BJ)": 2.1, "rev-vdW-DF2": 1.77, "RPBE": 1.17, "ωB97M-V": 2.29}, {"member": "3", "note": "[Hf's share of the crystal] + 3 Hdmae → HfF(dmae)₃ + 3 HF.", "r²SCAN+rVV10": 2.56, "HSE06-D3(BJ)": 2.39, "rev-vdW-DF2": 2.05, "RPBE": 2.1, "ωB97M-V": 2.47}], "agreement": {"margin": 0.03, "all methods but RPBE": {"on_each_member's_sign": {"agree": 3, "disagree": 0}, "on_each_pair's_order": {"agree": 2, "disagree": 1}}, "all methods": {"on_each_member's_sign": {"agree": 3, "disagree": 0}, "on_each_pair's_order": {"agree": 2, "disagree": 1}}, "HSE06-D3(BJ) against r²SCAN+rVV10": {"on_each_member's_sign": {"agree": 3, "disagree": 0}, "on_each_pair's_order": {"agree": 2, "disagree": 0, "too_close_to_tell": 1}, "mean_difference": -0.227, "mean_absolute_difference_as_percent_of_the_mean_size": 9.4, "mean_absolute_difference_in_changes_between_members_as_percent_of_their_mean_size": 47.8}, "rev-vdW-DF2 against r²SCAN+rVV10": {"on_each_member's_sign": {"agree": 3, "disagree": 0}, "on_each_pair's_order": {"agree": 2, "disagree": 1}, "mean_difference": -0.57, "mean_absolute_difference_as_percent_of_the_mean_size": 23.6, "mean_absolute_difference_in_changes_between_members_as_percent_of_their_mean_size": 56.5}, "ωB97M-V against r²SCAN+rVV10": {"on_each_member's_sign": {"agree": 3, "disagree": 0}, "on_each_pair's_order": {"agree": 3, "disagree": 0}, "mean_difference": -0.0367, "mean_absolute_difference_as_percent_of_the_mean_size": 2.1, "mean_absolute_difference_in_changes_between_members_as_percent_of_their_mean_size": 47.8}, "RPBE against r²SCAN+rVV10": {"on_each_member's_sign": {"agree": 3, "disagree": 0}, "on_each_pair's_order": {"agree": 2, "disagree": 1}, "mean_difference": -1.12, "mean_absolute_difference_as_percent_of_the_mean_size": 46.4, "mean_absolute_difference_in_changes_between_members_as_percent_of_their_mean_size": 560.9}}}]}